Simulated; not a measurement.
{"material": "amorphous SiO₂/largely crystalline HfO₂ with an oxide layer of 75% Li and 25% V", "family": "dipole layers between amorphous silica and largely crystalline hafnia", "design": {"dopant": "V", "codopant": "Li", "share": 75}, "added_cations_1e14_per_cm2": {"Li": 5.44, "V": 1.81}, "method": "Learned potentials made this structure. NEP89 quenched the two films, and PET-MAD relaxed them, and then, with every mass set to 25 u, melted the middle of the stack at 5000 K, held it at 3200 K for 4.5 ps, cooled it to 1400 K in 9 ps and then to 100 K, and relaxed it. r²SCAN at 500 eV (PAW, Γ point, dipole correction) then relaxed it for up to 12 steps, towards 0.12 eV/Å. Atoms tagged 0 stayed where the potentials put them, and those tagged 2 moved as one body. The undoped stacks' and crystalline oxides' values were calculated beforehand in the DFT code, with the same PAW files. A threshold shift is the vacuum step of a blank, which is the same stack with a layer of HfO₂, less this stack's.", "check_against_measurements": "This method missed its check: for six elements, differences between mean shifts were 0.32 V off, where 0.25 was allowed and predicting no change gives 0.44. That supports a large change's direction, and not its size. The other quantities are unchecked. No measured shift was compared for Li. No measured shift was compared for V.", "limits": "There is no silicon channel, gate metal or fixed charge, and the layer was put at the interface by hand. The potentials have no explicit long-range electrostatics. PET-MAD's energies favour large dipoles more than r²SCAN's do, so it probably exaggerates differences between layers. The slab's free faces can set its gap. The melt's height is fixed by an assumed volume for each oxide, which the added thickness mostly repeats.", "note": "This is one small glass. Its step scatters from glass to glass by 0.6 to 1.2 V, depending on the layer, so only the mean of many is a prediction. A state's shares are as the DFT code divides it among the atoms, and another division would give other shares.", "zero_of_the_shifts": "The blank only adds HfO₂ to HfO₂, which should shift nothing, yet its vacuum step lies 0.26 ± 0.05 V from that of the stack with no layer, for an unknown cause. So the zero of these shifts is unsure by about that much, and those from the blank were mostly more negative than the measured ones.", "threshold_shift_of_all_cells_V": {"mean": -0.813, "standard_error": 0.087, "cells": 126, "mean_from_the_stack_with_no_layer": -0.547}, "r2SCAN": {"vacuum_step_hafnia_less_silica_eV": 0.547, "slab_gap_eV": 2.393, "highest_filled_state_shares": {"O": 0.96, "Si": 0.0, "Hf": 0.04, "Li": 0.0, "V": 0.0}, "lowest_empty_state_shares": {"O": 0.26, "Si": 0.01, "Hf": 0.03, "Li": 0.0, "V": 0.7}, "threshold_shift_V": -2.443, "largest_force_left_eV_per_angstrom": 0.076, "dopants": {"Li": {"effective_coordination_number": 3.22, "oxygen_bond_angstrom": 1.989, "share_of_its_oxygens_on_Si": 0.45, "share_of_its_oxygens_on_Hf": 0.5}, "V": {"effective_coordination_number": 3.53, "oxygen_bond_angstrom": 1.724, "share_of_its_oxygens_on_Si": 0.25, "share_of_its_oxygens_on_Hf": 0.5}}, "Si_O_Si_bridges": 44, "oxygens_on_one_Si": 8, "O_O_bonds": 0}, "structure_from_the_learned_potentials": {"cell_angstrom": [10.5, 10.5, 28.0], "elements": "O O O O Si Si O Si Si Si Si O O Si O O O O Si O O O Si O O O Si Si O Si Si Si Si O O O O Si O O O Si O Si O O O O Si O O O O O O Si Si O Si O O O O O Si O O O O Si O O Hf O O O O O O O O O O O O O O Hf O Hf O Hf O O Hf O O O O O Hf Hf O Hf O O O O O Hf O Hf Hf Hf O Hf O Hf O Hf O O O O O O Hf Hf Hf O Hf O O O Hf Hf Hf O O O O Hf Hf O O Li Li O Li Li Li V Li O O O O V O O", "tags": "1110011010111111010010010010010001010111011110111000001101001110101001011121111211222112221122121211212122222221122212121212111222121121211211121111111111111111", "positions_angstrom": [[1.355, 3.74, 10.759], [0.74, 7.174, 13.115], [2.562, 5.331, 12.457], [1.158, 9.436, 7.26], [10.282, 9.322, 8.067], [7.734, 4.302, 11.577], [7.705, 10.198, 11.196], [3.871, 9.848, 6.575], [2.033, 3.796, 12.24], [7.702, 5.45, 6.526], [4.088, 0.127, 9.405], [4.75, 6.783, 11.01], [1.143, 6.424, 10.583], [10.397, 8.489, 13.569], [5.22, 0.939, 12.012], [0.838, 3.542, 13.283], [6.388, 6.367, 6.327], [3.184, 1.706, 15.06], [8.786, 3.986, 8.919], [4.925, 8.612, 6.405], [10.147, 4.864, 9.109], [4.45, 1.598, 8.896], [5.206, 7.167, 7.088], [9.936, 9.23, 12.197], [5.641, 7.363, 8.653], [8.546, 9.056, 5.487], [4.462, 7.731, 12.269], [4.771, 2.083, 7.383], [7.656, 3.997, 5.792], [1.111, 4.997, 9.791], [1.164, 9.407, 5.649], [3.706, 4.853, 7.983], [9.131, 0.048, 5.89], [4.876, 4.91, 9.127], [3.899, 6.18, 7.047], [2.629, 0.25, 13.013], [9.299, 10.493, 7.519], [9.896, 4.225, 13.662], [5.527, 8.938, 12.32], [4.462, 7.057, 13.701], [9.624, 7.906, 7.606], [8.958, 9.12, 10.854], [2.84, 8.031, 11.935], [7.484, 2.515, 14.006], [5.426, 9.912, 9.925], [0.422, 7.996, 5.241], [3.043, 0.406, 10.631], [8.236, 3.404, 10.287], [5.658, 6.15, 9.866], [3.931, 3.467, 7.151], [6.352, 2.299, 7.251], [4.395, 0.877, 6.34], [0.125, 0.099, 5.183], [2.744, 9.601, 5.39], [1.359, 0.386, 16.391], [3.591, 1.13, 12.056], [9.46, 7.758, 5.971], [6.849, 5.433, 10.78], [7.792, 2.586, 6.597], [8.871, 6.288, 5.75], [7.013, 3.276, 12.615], [9.026, 2.998, 14.301], [9.116, 4.789, 12.317], [8.246, 1.367, 5.608], [6.09, 10.149, 11.398], [8.867, 2.793, 7.808], [3.228, 2.705, 12.232], [2.251, 5.004, 8.682], [7.91, 5.144, 8.132], [1.836, 6.729, 12.032], [3.472, 9.816, 8.163], [10.181, 9.51, 9.688], [5.397, 6.113, 15.138], [8.925, 7.861, 17.316], [1.466, 9.53, 22.814], [0.153, 2.281, 18.247], [0.774, 9.571, 14.428], [2.532, 2.445, 19.311], [6.68, 6.921, 16.55], [6.708, 6.032, 22.817], [2.986, 9.786, 19.173], [7.21, 5.814, 14.326], [1.78, 7.78, 20.997], [9.524, 9.535, 22.764], [9.52, 6.039, 22.772], [5.791, 5.994, 18.796], [8.236, 4.666, 16.938], [5.561, 0.782, 22.385], [4.311, 4.29, 20.804], [8.153, 6.036, 21.295], [4.516, 4.436, 15.604], [5.061, 0.287, 18.804], [4.31, 0.782, 20.799], [7.036, 4.284, 21.001], [1.242, 3.973, 18.749], [7.035, 0.784, 21.001], [5.357, 8.933, 18.237], [4.266, 6.042, 22.762], [0.155, 5.586, 18.371], [3.371, 9.45, 15.365], [5.564, 4.284, 22.389], [7.188, 4.404, 18.566], [7.034, 7.784, 21.003], [4.045, 5.225, 17.813], [1.784, 0.782, 20.997], [9.563, 0.784, 20.811], [9.522, 2.534, 22.766], [6.709, 9.534, 22.817], [1.781, 4.286, 20.991], [2.898, 9.532, 21.281], [4.267, 9.535, 22.754], [8.805, 0.806, 18.549], [1.784, 0.781, 18.385], [0.318, 0.782, 22.392], [9.562, 4.286, 20.812], [5.56, 7.783, 22.389], [7.592, 0.884, 14.041], [0.319, 4.283, 22.392], [0.033, 10.056, 18.448], [0.316, 7.781, 22.395], [3.838, 1.157, 17.59], [1.465, 6.029, 22.815], [7.992, 9.488, 19.212], [1.465, 2.536, 22.808], [8.253, 6.227, 19.221], [2.803, 5.928, 19.188], [8.508, 6.314, 15.69], [2.901, 6.034, 21.284], [8.151, 9.534, 21.293], [4.268, 2.535, 22.753], [4.789, 2.515, 16.213], [6.709, 2.534, 22.813], [10.05, 5.251, 14.867], [8.055, 2.632, 19.192], [8.153, 2.534, 21.291], [10.28, 7.399, 18.723], [2.9, 2.535, 21.279], [5.436, 3.56, 17.906], [6.742, 0.842, 17.738], [9.563, 7.781, 20.811], [8.923, 0.474, 16.532], [10.324, 9.41, 16.359], [6.967, 7.69, 18.398], [4.31, 7.782, 20.801], [1.001, 8.016, 17.188], [8.994, 6.75, 9.124], [1.676, 9.776, 11.582], [5.417, 0.59, 15.616], [5.069, 9.125, 16.186], [9.48, 3.371, 16.323], [2.534, 7.72, 16.144], [7.092, 0.325, 15.729], [3.765, 7.948, 18.899], [4.063, 6.828, 16.625], [8.387, 7.732, 10.452], [9.389, 8.087, 14.762], [6.587, 2.831, 15.294], [2.44, 0.203, 14.898], [7.048, 9.229, 15.634], [2.49, 4.033, 17.271]]}, "structure_after_r2SCAN": {"cell_angstrom": [10.5, 10.5, 28.0], "elements": "O O O O Si Si O Si Si Si Si O O Si O O O O Si O O O Si O O O Si Si O Si Si Si Si O O O O Si O O O Si O Si O O O O Si O O O O O O Si Si O Si O O O O O Si O O O O Si O O Hf O O O O O O O O O O O O O O Hf O Hf O Hf O O Hf O O O O O Hf Hf O Hf O O O O O Hf O Hf Hf Hf O Hf O Hf O Hf O O O O O O Hf Hf Hf O Hf O O O Hf Hf Hf O O O O Hf Hf O O Li Li O Li Li Li V Li O O O O V O O", "tags": "1110011010111111010010010010010001010111011110111000001101001110101001011121111211222112221122121211212122222221122212121212111222121121211211121111111111111111", "positions_angstrom": [[1.32, 3.734, 10.763], [0.708, 7.174, 13.13], [2.52, 5.331, 12.437], [1.158, 9.436, 7.26], [10.282, 9.322, 8.067], [7.69, 4.309, 11.572], [7.666, 10.216, 11.166], [3.871, 9.848, 6.575], [1.976, 3.796, 12.26], [7.702, 5.45, 6.526], [4.067, 0.135, 9.413], [4.722, 6.787, 11.001], [1.086, 6.412, 10.581], [10.285, 8.457, 13.54], [5.163, 0.948, 11.998], [0.77, 3.582, 13.298], [6.388, 6.367, 6.327], [2.966, 1.762, 15.043], [8.786, 3.986, 8.919], [4.925, 8.612, 6.405], [10.153, 4.852, 9.078], [4.45, 1.598, 8.896], [5.206, 7.167, 7.088], [9.846, 9.138, 12.14], [5.641, 7.363, 8.653], [8.546, 9.056, 5.487], [4.401, 7.756, 12.238], [4.771, 2.083, 7.383], [7.656, 3.997, 5.792], [1.103, 4.988, 9.792], [1.164, 9.407, 5.649], [3.706, 4.853, 7.983], [9.131, 0.048, 5.89], [4.874, 4.92, 9.121], [3.899, 6.18, 7.047], [2.584, 0.219, 13.012], [9.299, 10.493, 7.519], [9.807, 4.216, 13.674], [5.483, 8.944, 12.3], [4.329, 7.107, 13.67], [9.624, 7.906, 7.606], [8.885, 9.113, 10.802], [2.782, 8.034, 11.857], [7.398, 2.481, 13.945], [5.4, 9.915, 9.925], [0.422, 7.996, 5.241], [3.005, 0.411, 10.62], [8.219, 3.419, 10.28], [5.648, 6.167, 9.867], [3.931, 3.467, 7.151], [6.352, 2.299, 7.251], [4.395, 0.877, 6.34], [0.125, 0.099, 5.183], [2.744, 9.601, 5.39], [1.048, 0.502, 16.303], [3.532, 1.118, 12.067], [9.46, 7.758, 5.971], [6.835, 5.446, 10.761], [7.792, 2.586, 6.597], [8.871, 6.288, 5.75], [6.934, 3.276, 12.569], [8.947, 2.942, 14.228], [9.063, 4.796, 12.313], [8.246, 1.367, 5.608], [6.055, 10.168, 11.403], [8.867, 2.793, 7.808], [3.157, 2.691, 12.245], [2.251, 5.004, 8.682], [7.91, 5.144, 8.132], [1.789, 6.729, 12.031], [3.472, 9.816, 8.163], [10.155, 9.502, 9.678], [5.181, 6.049, 15.082], [8.639, 7.967, 17.225], [1.101, 9.652, 22.722], [-0.194, 2.423, 18.077], [0.588, 9.6, 14.376], [2.18, 2.57, 19.203], [6.434, 6.895, 16.483], [6.343, 6.154, 22.724], [2.659, 9.91, 19.072], [7.019, 5.809, 14.272], [1.415, 7.902, 20.905], [9.158, 9.657, 22.672], [9.155, 6.161, 22.679], [5.489, 6.086, 18.734], [8.009, 4.7, 16.898], [5.196, 0.904, 22.293], [3.946, 4.411, 20.712], [7.788, 6.157, 21.202], [4.328, 4.336, 15.432], [4.716, 0.327, 18.733], [3.945, 0.904, 20.707], [6.671, 4.406, 20.909], [0.883, 4.087, 18.644], [6.67, 0.905, 20.908], [5.014, 8.986, 18.1], [3.901, 6.164, 22.67], [-0.142, 5.751, 18.341], [3.097, 9.514, 15.467], [5.2, 4.406, 22.296], [6.904, 4.511, 18.501], [6.67, 7.906, 20.911], [3.732, 5.276, 17.791], [1.419, 0.904, 20.905], [9.198, 0.905, 20.718], [9.157, 2.655, 22.673], [6.344, 9.656, 22.724], [1.416, 4.408, 20.899], [2.533, 9.653, 21.188], [3.902, 9.656, 22.662], [8.447, 0.901, 18.441], [1.458, 0.906, 18.288], [-0.047, 0.904, 22.3], [9.197, 4.408, 20.72], [5.195, 7.905, 22.297], [7.426, 0.848, 13.905], [-0.046, 4.404, 22.3], [-0.304, 10.185, 18.369], [-0.049, 7.902, 22.303], [3.565, 1.264, 17.518], [1.1, 6.15, 22.723], [7.615, 9.607, 19.104], [1.1, 2.657, 22.716], [7.94, 6.355, 19.132], [2.514, 6.092, 19.105], [8.285, 6.329, 15.652], [2.536, 6.155, 21.191], [7.786, 9.656, 21.201], [3.903, 2.656, 22.661], [4.684, 2.498, 16.16], [6.344, 2.655, 22.72], [9.865, 5.243, 14.884], [7.701, 2.71, 19.101], [7.788, 2.655, 21.199], [9.955, 7.549, 18.683], [2.535, 2.657, 21.186], [5.171, 3.651, 17.829], [6.35, 0.934, 17.565], [9.198, 7.902, 20.718], [8.607, 0.534, 16.438], [10.042, 9.481, 16.277], [6.639, 7.773, 18.293], [3.945, 7.904, 20.709], [0.723, 8.149, 17.154], [9.022, 6.736, 9.121], [1.688, 9.736, 11.609], [5.167, 0.598, 15.38], [4.828, 9.101, 16.094], [9.272, 3.354, 16.352], [2.252, 7.727, 16.141], [6.829, 0.327, 15.592], [3.402, 8.028, 18.814], [3.799, 6.777, 16.498], [8.267, 7.768, 10.323], [9.228, 8.056, 14.684], [6.526, 2.776, 15.257], [2.224, 0.268, 14.9], [6.802, 9.219, 15.566], [2.124, 4.212, 17.183]]}, "run_times": ["melt and quench of 2 cells with the learned potential PET-MAD, 64 runs (160 atoms): 2,052 to 5,844 s each on 4 vCPUs (AMD EPYC, Intel Xeon).", "r²SCAN relaxation, 127 runs (160 atoms): 99 to 671 s each on 16 vCPUs (AMD EPYC, Intel Xeon).", "HSE06 single point, 4 runs (160 atoms): 463 to 882 s each on 16 vCPUs (AMD EPYC, Intel Xeon)."]}